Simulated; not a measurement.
{"title": "SOCl₂ breaking its S–Cl bond, on bare anatase TiO₂(101)", "sort": "an etchant's dissociation", "process": "chemical etching, by neutral molecules or atoms in a vacuum, with no ions, light or solvent", "equation": "the surface + SOCl₂(g) → Cl (on 1 Ti) + SOCl (on 1 O and 1 Ti)", "notation": "A star marks an atom that is bound to the rest of the solid, a dot a dangling bond, and (g) one molecule or atom in the gas.", "surface": "bare anatase TiO₂(101).", "molecules": ["SOCl₂, thionyl chloride"], "series": [{"series": "A molecule breaks one of its bonds on a bare surface (the surface: bare anatase TiO₂(101))", "what_changes": "the etchant", "here": "SOCl₂"}, {"series": "A molecule breaks one of its bonds on a bare surface (the etchant: SOCl₂)", "what_changes": "the surface and its site", "here": "bare anatase TiO₂(101)"}], "method": {"slab": "The slab was cut from the bulk crystal, with 4 corrugated layers, of which the lowest is held. Its back is bare and relaxed. For this record DFT relaxed all but the 36 held atoms of the slab's 144 (Ti₄₈O₉₆), in a periodic cell of 11.33 by 10.25 Å at 90° (1.16 nm²) that is 30 Å high. The cell's sides and the held atoms' places were set beforehand, with our DFT code, another plane-wave PAW code.", "dft": "Plane-wave PAW DFT in VASP 6.6.1, with a cutoff of 500 eV, the Γ point alone, Gaussian smearing of 0.01 eV and a dipole correction. Each gas is one molecule in a box, at the same cutoff. The PAW datasets are VASP's Cl_h, O_GW_new, S_h and Ti_sv_GW, whose projectors are applied in real space on slabs. Structures were converged on r²SCAN+rVV10's own forces, to 0.03 eV/Å unless a doubt says otherwise, by our optimiser, in which a learned potential only chooses the next point. Each energy is then a single point from a fresh start, with its total moment held at a whole number. Where a closed shell on a slab had orbitals that polarise easily, or a narrow gap, a start with opposed moments was tried too, and a triplet if that won, if the gap was narrow or, in r²SCAN+rVV10, if one atom had filled and empty levels close together. A molecule with a small gap was tried at other total moments. Other methods began from r²SCAN+rVV10's moments, and on a slab kept an open shell's total. The lowest state is given, and that search can miss a lower one. The values in HSE06-D3(BJ), rev-vdW-DF2 and RPBE are such single points on r²SCAN+rVV10's structures, and not those methods' own minima or saddles. RPBE has no dispersion term, so can put a state that dispersion binds, as it does a large adsorbed molecule, far too high. Short launches in RPBE start each run, seed its spins, and print the charges of r²SCAN+rVV10's orbitals, which they then hold still. Their energies and forces, of which VASP can warn, aren't used. HSE06's exact exchange is on VASP's coarser grid (PRECFOCK = Fast), which by an estimate puts about 1% of such cases off by 0.02 to 0.05 eV, or over 10% of a small value.", "search": "Paths were searched with the potential PET-MAD (PET-MAD-S 1.6, learned from r²SCAN without spin), with D3(BJ) added. From 2 choices of reacting atoms it relaxed 144 poses with the bonds half made, tried to climb from 19 of them to saddles, and drove the bonds from 10 other starts, and found 12 paths, repeats included. 5 of the lowest paths were then tried in DFT. The record gives one that runs downhill from the gas if there is one, and otherwise the lowest, preferring those without side reactions. Each saddle has a negative curvature in DFT, and was followed down on both sides. A lower path, or another reaction altogether, may exist. Any barrier between the gas and the path's start wasn't searched for in DFT. Beside those counts, a second search from 40 new starts, with another learned potential, offered DFT two further paths. The path that is given came from it. The lowest product was sought from poses of the whole gas, and then by 211 relaxations in another learned potential, with the fragments set down at random sites or as in like cases' products. DFT relaxed 2 of the forms that those searches gave. The times that are listed leave out those searches' runs on the potentials.", "zero_point_terms": "They are harmonic, from the vibrations of 11 atoms at and around the reacting bonds, with all the others held. DFT's are from central differences of 0.03 Å, which soften the turning of an X–H, so that a free H₂'s or HF's reads up to about 200i cm⁻¹. "}, "known_errors": ["This sort of step hasn't been checked against measurements. Where 17 saddles from the same search were set against experiments, mostly for small molecules on silicon and metals, r²SCAN+rVV10's energy from the gas was off by 0.38 eV on average (70% of their mean size), and too low in 16. These checks, and any counts of repeated searches, are from calculations in our DFT code, another code. The quickest 26 of 28 steps that were searched afresh in both codes had the same sort of outcome, though in one a search found only a part of the path. Their r²SCAN+rVV10 barriers and other energies differed by a mean 0.018 eV (under 2%), and by at most 0.05 eV but for two reaction energies (0.13 and 0.28 eV), whose searches probably found different products. The other 2 weren't compared.", "In a random 44 steps with a whole barrier, a harder search from another seed moved that by a mean 0.04 eV (3%), and lowered no highest saddle by over 0.05 eV, but in two it found only a barrier 0.3 or 0.5 eV (5 or 48%) higher. Of eight with a partial or stray path, it lowered one by 1.05 eV (75% of those barriers' mean). Of 11 with no barrier, it gave a saddle in one. ", "Energies are electronic ones, extrapolated to no smearing, with no zero-point, thermal or entropy terms and no spin–orbit coupling. They hold for this slab and coverage, and the slab's size wasn't varied for this case.", "The usual search tries only some starts, at nearby pairs of sites, so for a dissociation it can miss a much easier route, such as an attack from another side or by a farther atom."], "reacting_bonds": {"mechanism_searched": "One S–Cl bond parts. The halves were drawn towards open atoms of the surface, but are free to end anywhere, or to part further.", "site_and_mechanism": "with Cl drawn to Ti and S to O", "bonds_to_break": ["Cl147–S145"], "pairs_that_the_search_drew_together": ["Ti133–Cl147", "O139–S145"]}, "outcome": "One saddle was found on the path. The lowest product found with no other bond of the gas parted is Cl (on 1 Ti) + SOCl (on 1 O and 2 Ti).", "values": [{"quantity": "barrier", "definition": "The energy of the saddle less that of the adsorbed complex. The path itself starts 0.04 eV above the latter, and no barrier between those two was calculated.", "eV": {"r²SCAN+rVV10": 0.43, "HSE06-D3(BJ)": 0.59, "rev-vdW-DF2": 0.39, "RPBE": 0.87}, "agreement": "The slab's 3 methods with dispersion span 0.20 eV, or 47% of r²SCAN+rVV10's value.", "zero_point_term_to_add_eV": {"r²SCAN+rVV10": -0.02}}, {"quantity": "saddle's energy from the gas", "definition": "The energy of the saddle less that of the reactants apart. It's negative where the saddle lies below the gas's level.", "eV": {"r²SCAN+rVV10": -0.4, "HSE06-D3(BJ)": -0.34, "rev-vdW-DF2": -0.31, "RPBE": 0.95}, "agreement": "The slab's 3 methods with dispersion agree on the sign, and span 0.09 eV, or 23% of r²SCAN+rVV10's value. RPBE, without dispersion, has the opposite sign to r²SCAN+rVV10.", "zero_point_term_to_add_eV": {"r²SCAN+rVV10": 0.01}}, {"quantity": "reverse barrier", "definition": "The energy of the saddle less that of the path's end.", "eV": {"r²SCAN+rVV10": 0.94, "HSE06-D3(BJ)": 1.1, "rev-vdW-DF2": 0.74, "RPBE": 1.01}, "agreement": "The slab's 3 methods with dispersion span 0.36 eV, or 38% of r²SCAN+rVV10's value.", "zero_point_term_to_add_eV": {"r²SCAN+rVV10": -0.02}}, {"quantity": "largest rise", "definition": "Each method's own largest rise from one state to a later one, between the reactants and the products, among the states that it calculated. In r²SCAN+rVV10 it's from the adsorbed complex to the saddle.", "eV": {"r²SCAN+rVV10": 0.43, "HSE06-D3(BJ)": 0.59, "rev-vdW-DF2": 0.39, "RPBE": 0.95}, "agreement": "The slab's 3 methods with dispersion span 0.20 eV, or 47% of r²SCAN+rVV10's value.", "zero_point_term_to_add_eV": {"r²SCAN+rVV10": -0.02}}, {"quantity": "adsorption energy", "definition": "The energy of the adsorbed complex less that of the reactants apart. It's negative where the gas binds, before it reacts. Only places near the reacting sites were searched.", "eV": {"r²SCAN+rVV10": -0.83, "HSE06-D3(BJ)": -0.92, "rev-vdW-DF2": -0.7, "RPBE": 0.08}, "agreement": "The slab's 3 methods with dispersion agree on the sign, and span 0.22 eV, or 27% of r²SCAN+rVV10's value. RPBE, without dispersion, has the opposite sign to r²SCAN+rVV10.", "zero_point_term_to_add_eV": {"r²SCAN+rVV10": 0.03}}, {"quantity": "reaction energy", "definition": "The energy of the path's end less that of the reactants apart. It's negative where the step releases energy. The product is the minimum in which this path ends, and may not be the lowest.", "eV": {"r²SCAN+rVV10": -1.34, "HSE06-D3(BJ)": -1.44, "rev-vdW-DF2": -1.05, "RPBE": -0.06}, "agreement": "The slab's 3 methods with dispersion agree on the sign, and span 0.39 eV, or 29% of r²SCAN+rVV10's value. RPBE, without dispersion, has the same sign as r²SCAN+rVV10.", "zero_point_term_to_add_eV": {"r²SCAN+rVV10": 0.03}}, {"quantity": "reaction energy to the lowest product found", "definition": "The energy of the same bond's splitting, to the lowest product of a separate search over sites and conformers, which a learned potential proposed and DFT relaxed. No path to that product was calculated. This case's series take this value. In it S145 is bonded to O146, O139 and Cl148; Cl147 is bonded to Ti133. The lowest product also has Ti133–O139 parted, which its energy includes.", "eV": {"r²SCAN+rVV10": -2.01, "HSE06-D3(BJ)": -2.07, "rev-vdW-DF2": -1.63, "RPBE": -0.4}, "agreement": "The slab's 3 methods with dispersion agree on the sign, and span 0.44 eV, or 22% of r²SCAN+rVV10's value. RPBE, without dispersion, has the same sign as r²SCAN+rVV10."}], "rate_constants": {"about": "log₁₀ of rates in s⁻¹ over one saddle at one site, by harmonic transition-state theory. Each takes its method's energies, and r²SCAN+rVV10's quantum vibrations of the atoms that the zero-point terms cover, with those under 50 cm⁻¹ raised to that. The spread is that of the methods with dispersion. It isn't the whole error, since tunnelling, other paths, anharmonic motion and the other atoms' entropy are left out. None is given where a barrier is too low for the theory, or from a molecule that the method binds by under 3kT. They haven't been checked against measurements, and aren't rates of growth or etching.", "tables": [{"of": "From the gas over the saddle. It's for a free site and an ideal gas at 1 Torr, and holds while adsorbed molecules mostly desorb again. None is given where they would mostly fill the site.", "rates": [{"celsius": 25, "log10_per_second": {"r²SCAN+rVV10": null, "HSE06-D3(BJ)": null, "rev-vdW-DF2": 4.3, "RPBE": -17.0}}, {"celsius": 250, "log10_per_second": {"r²SCAN+rVV10": 3.4, "HSE06-D3(BJ)": 2.8, "rev-vdW-DF2": 2.5, "RPBE": -9.7}, "spread_in_decades": 0.9}, {"celsius": 600, "log10_per_second": {"r²SCAN+rVV10": 2.3, "HSE06-D3(BJ)": 1.9, "rev-vdW-DF2": 1.7, "RPBE": -5.5}, "spread_in_decades": 0.6}]}, {"of": "From the adsorbed complex over the saddle. The molecule can desorb instead, so this doesn't rank gases by how readily they react.", "rates": [{"celsius": 25, "log10_per_second": {"r²SCAN+rVV10": 4.8, "HSE06-D3(BJ)": 2.2, "rev-vdW-DF2": 5.5, "RPBE": null}, "spread_in_decades": 3.3}, {"celsius": 250, "log10_per_second": {"r²SCAN+rVV10": 7.9, "HSE06-D3(BJ)": 6.4, "rev-vdW-DF2": 8.3, "RPBE": null}, "spread_in_decades": 1.9}, {"celsius": 600, "log10_per_second": {"r²SCAN+rVV10": 9.6, "HSE06-D3(BJ)": 8.7, "rev-vdW-DF2": 9.8, "RPBE": null}, "spread_in_decades": 1.1}]}, {"of": "Backwards from the path's end over the saddle. ", "rates": [{"celsius": 25, "log10_per_second": {"r²SCAN+rVV10": -3.0, "HSE06-D3(BJ)": -5.8, "rev-vdW-DF2": 0.3, "RPBE": -4.3}, "spread_in_decades": 6.1}, {"celsius": 250, "log10_per_second": {"r²SCAN+rVV10": 3.7, "HSE06-D3(BJ)": 2.1, "rev-vdW-DF2": 5.6, "RPBE": 3.0}, "spread_in_decades": 3.5}, {"celsius": 600, "log10_per_second": {"r²SCAN+rVV10": 7.3, "HSE06-D3(BJ)": 6.4, "rev-vdW-DF2": 8.4, "RPBE": 6.9}, "spread_in_decades": 2.0}]}]}, "states": {"about": "All of these are r²SCAN+rVV10's, unless a key names another method. An atom's number is its place in the cell, and a bonded neighbour is any atom within about 1.3 times the sum of the covalent radii, which at a saddle can be a mere contact. Energies count from the surface before the step, with any arriving gas far away. An imaginary wavenumber is from DFT's curvature along a direction that the optimiser's model gave, so its size is roughly a lower limit. Stiff vibrations are the harmonic ones above 1300 cm⁻¹, of the atoms around the reacting bonds alone. A slab's gap and edges are those of the whole thin slab at its k-points, surface states and underside included, so they aren't the material's own. Where a molecule has no bound empty level, its LUMO is a state of its box. The dipole is the whole cell's, and is positive where its positive end is on top. Bader's charges are from VASP's smooth valence density, in basins that critic2 found, and in tests lay up to 0.23 e from those of our DFT code (about 6% of Si's, and 10% of H's). ", "in_order": [{"state": "the surface before the step", "is": "a minimum", "bonded_neighbours_Å": {"Ti133": "O109 1.77, O139 1.82, O128 1.97, O127 1.97, O123 2.03", "O139": "Ti133 1.82, Ti115 1.83"}, "bader_charges_e": {"Ti133": 2.27, "O139": -1.03}, "gap_eV": {"r²SCAN+rVV10": 2.89, "HSE06-D3(BJ)": 4.04}, "band_edges_from_the_vacuum_eV": {"r²SCAN+rVV10": {"highest_filled": -7.85, "lowest_empty": -4.97}, "HSE06-D3(BJ)": {"highest_filled": -8.58, "lowest_empty": -4.54}}, "dipole_e_Å": 0.0}, {"state": "the arriving gas", "is": "a molecule of SOCl₂", "lengths_Å": {"Cl147–S145": 2.09}, "bonded_neighbours_Å": {"S145": "O146 1.43, Cl148 2.09, Cl147 2.09", "Cl147": "S145 2.09"}, "bader_charges_e": {"S145": 1.7, "Cl147": -0.27}, "homo_lumo_gap_eV": {"r²SCAN+rVV10": 4.42, "HSE06-D3(BJ)": 5.37}}, {"state": "the adsorbed complex", "is": "a minimum off the path, the lowest that was found with the gas whole, which may lie at another site", "energy_eV": -0.83, "lengths_Å": {"Cl147–S145": 2.07, "O146–Ti134": 2.29, "S145–Ti134": 3.54}, "bonded_neighbours_Å": {"Ti134": "O140 1.82, O110 1.82, O128 1.97, O130 1.97, O125 2.06, O146 2.29", "S145": "O146 1.46, Cl147 2.07, Cl148 2.08", "O146": "S145 1.46, Ti134 2.29", "Cl147": "S145 2.07"}, "bader_charges_e": {"Ti134": 2.31, "S145": 1.73, "O146": -1.25, "Cl147": -0.24, "sum over the atoms from the gas": -0.01}, "gap_eV": {"r²SCAN+rVV10": 2.88, "HSE06-D3(BJ)": 4.0}, "dipole_e_Å": 0.14, "other_bonds_since_the_reactants": "Ti134–O146 formed"}, {"state": "the path's start", "is": "a minimum", "energy_eV": -0.79, "lengths_Å": {"Cl147–S145": 2.15, "Ti133–Cl147": 2.92, "O139–S145": 3.06}, "other_bonds_since_the_reactants": "Ti134–Cl148 formed"}, {"state": "the saddle", "is": "a saddle", "energy_eV": -0.4, "lengths_Å": {"Cl147–S145": 2.61, "Ti133–Cl147": 2.5, "O139–S145": 2.72}, "stiff_vibrations_per_cm": [1315], "bonded_neighbours_Å": {"Ti133": "O139 1.86, O109 1.88, O127 1.94, O128 1.99, O123 2.05, Cl147 2.50", "O139": "Ti115 1.81, Ti133 1.86", "S145": "O146 1.42, O140 2.09, Cl148 2.17", "Cl147": "Ti133 2.50"}, "bader_charges_e": {"Ti133": 2.31, "O139": -1.03, "S145": 1.83, "Cl147": -0.51, "sum over the atoms from the gas": -0.1}, "gap_eV": {"r²SCAN+rVV10": 2.47, "HSE06-D3(BJ)": 3.4}, "dipole_e_Å": -0.22, "other_bonds_since_the_reactants": "Ti134–Cl148 and O140–S145 formed"}, {"state": "the path's end", "is": "a minimum", "energy_eV": -1.34, "lengths_Å": {"Cl147–S145": 4.25, "Ti133–Cl147": 2.24, "O139–S145": 3.74}, "bonded_neighbours_Å": {"Ti133": "O139 1.82, O127 1.97, O128 1.99, O109 2.08, O123 2.13, Cl147 2.24", "O139": "Ti115 1.81, Ti133 1.82", "S145": "O146 1.43, O140 1.54, Cl148 2.32", "Cl147": "Ti133 2.24"}, "bader_charges_e": {"Ti133": 2.29, "O139": -1.02, "S145": 2.21, "Cl147": -0.55, "sum over the atoms from the gas": 0.1}, "gap_eV": {"r²SCAN+rVV10": 2.48, "HSE06-D3(BJ)": 3.45}, "dipole_e_Å": -0.29, "other_bonds_since_the_reactants": "Ti134–Cl148 and O140–S145 formed"}]}, "structures": {"about": "Positions in Å of the reacting groups and the atoms that hold them, with the vacuum along +z. The minima and saddles are r²SCAN+rVV10's. The slab is periodic in its plane, so two bonded atoms may be printed a cell apart.", "the path's start": "O109 1.84 1.98 16.45; Ti115 1.88 3.81 17.40; O123 1.88 -0.92 17.37; O127 -0.02 0.52 18.15; O128 3.77 0.56 18.07; Ti133 1.86 1.02 17.96; Ti134 5.68 1.02 17.96; O139 1.91 2.64 18.82; O140 5.63 2.64 18.82; S145 3.77 1.44 20.92; O146 3.77 1.86 22.28; Cl147 2.16 0.04 20.69; Cl148 5.39 0.04 20.69", "the saddle": "O109 1.82 2.01 16.50; Ti115 1.86 3.83 17.37; O123 1.88 -0.88 17.38; O127 -0.02 0.55 18.15; O128 3.80 0.61 17.98; Ti133 1.86 1.04 18.11; Ti134 5.72 0.97 17.91; O139 1.92 2.75 18.82; O140 5.52 2.66 18.86; S145 4.12 2.03 20.27; O146 4.24 2.90 21.39; Cl147 2.12 0.38 20.51; Cl148 5.48 0.37 20.57", "the path's end": "O109 1.84 2.04 16.54; Ti115 1.88 3.80 17.41; O123 1.88 -0.85 17.34; O127 -0.04 0.57 18.13; O128 3.78 0.60 18.04; Ti133 1.86 1.02 18.35; Ti134 5.66 0.89 17.97; O139 1.92 2.76 18.89; O140 5.62 2.78 18.98; S145 5.30 2.74 20.50; O146 6.35 3.36 21.24; Cl147 1.94 0.14 20.42; Cl148 5.68 0.45 20.50"}, "run_times": ["search for the step's paths with the learned potential PET-MAD and D3(BJ) (148 atoms): 4,436 s on 16 vCPUs (AMD EPYC).", "starts for a second search with the learned potential PET-MAD and D3(BJ) (148 atoms): 607 s on 8 vCPUs (AMD EPYC).", "searches for saddles and their ends with a learned potential, and not DFT (148 atoms): 69 s on one shared H100.", "single points on a second search's paths with the learned potential PET-MAD and D3(BJ) (148 atoms): 200 s on 4 vCPUs (AMD EPYC).", "r²SCAN+rVV10 relaxation in VASP, with the learned potential PET-MAD choosing the steps, 6 runs (144 to 148 atoms): 643 to 3,574 s each on 32 vCPUs (AMD EPYC, Intel Xeon).", "r²SCAN+rVV10 single point in VASP, after a rough start in RPBE, 9 runs (144 to 148 atoms): 359 to 815 s each on 32 vCPUs (AMD EPYC, Intel Xeon).", "r²SCAN+rVV10 relaxation of a molecule in VASP, with the learned potential PET-MAD choosing the steps (4 atoms): 264 s on 8 vCPUs (Intel Xeon).", "r²SCAN+rVV10 single point of a molecule in VASP, after a rough start in RPBE (4 atoms): 111 s on 8 vCPUs (AMD EPYC).", "r²SCAN+rVV10 search for saddles and their ends in VASP, with the learned potential PET-MAD choosing the steps (148 atoms): 19,469 s on 32 vCPUs (Intel Xeon).", "rev-vdW-DF2 single point in VASP, after a rough start in RPBE, 5 runs (144 to 148 atoms): 381 to 693 s each on 16 vCPUs (AMD EPYC, Intel Xeon).", "RPBE single point in VASP, after a rough start in RPBE, 5 runs (144 to 148 atoms): 354 to 686 s each on 16 vCPUs (AMD EPYC, Intel Xeon).", "HSE06-D3(BJ) single point in VASP, after a rough start in RPBE, 5 runs (144 to 148 atoms): 2,000 to 3,081 s each on 32 vCPUs (AMD EPYC, Intel Xeon).", "rev-vdW-DF2 single point of a molecule in VASP, after a rough start in RPBE (4 atoms): 52 s on 8 vCPUs (AMD EPYC).", "RPBE single point of a molecule in VASP, after a rough start in RPBE (4 atoms): 28 s on 8 vCPUs (AMD EPYC).", "HSE06-D3(BJ) single point of a molecule in VASP, after a rough start in RPBE (4 atoms): 40 s on 8 vCPUs (AMD EPYC).", "r²SCAN+rVV10 force constants by finite differences in VASP, 4 runs (144 to 148 atoms): 7,335 to 14,566 s each on 32 vCPUs (AMD EPYC, Intel Xeon).", "r²SCAN+rVV10 force constants by finite differences in VASP (4 atoms): 886 s on 8 vCPUs (AMD EPYC)."]}